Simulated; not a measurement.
{"formula": "K2AgMgBr5", "space_group": "Cmc2_1", "property": "band gap", "method": {"name": "HSE06, without phonons or spin–orbit coupling, but for the values that name the coupling", "program": "dft"}, "caution": "The crystal's structure or ground state is in some doubt; see the notes after the results.", "values": {"band_gap_eV": 4.14, "gap_type": "direct", "valence_top_at": "Γ", "conduction_bottom_at": "Γ", "least_direct_gap_eV": 4.14, "band_gap_with_spin_orbit_eV": 4.11}, "structure": {"cell": {"a": 4.337, "b": 19.261, "c": 12.506}, "sites": [["K", "4a", 0, 0.1075, 0], ["K", "4a", 0, 0.1287, 0.3746], ["Ag", "4a", 0, 0.2307, 0.7059], ["Mg", "4a", 0, 0.4081, 0.1589], ["Br", "4a", 0, 0.0388, 0.7339], ["Br", "4a", 0, 0.3153, 0.3315], ["Br", "4a", 0, 0.2951, 0.0464], ["Br", "4a", 0, 0.3664, 0.6883], ["Br", "4a", 0, 0.4794, 0.9838]], "relaxed_in": "r²SCAN+rVV10", "starting_structure": "a calculated one from the Alexandria database"}, "ground_state": {"method": "r²SCAN+rVV10", "program": "dft", "energy_above_hull_meV_per_atom": 31, "band_gap_eV": 3.37, "magnetic_order": "none"}, "notes_on_the_results": {"notes": ["The gap with spin–orbit coupling is HSE06's, less the 0.03 eV that the coupling takes from the gap in r²SCAN on this structure.", "The remaining notes are on the crystal's structure and ground state.", "The crystal's relaxation moved far from the starting structure."], "on_the_method": {"known_error": "In our tests on ten ionic halides to which it gave 4 to 6 eV, HSE06 was 1.1 to 2.6 eV narrower than the measured band gap."}}, "run_times": {"this_property": ["HSE06 single point with band energies (18 atoms, 10 k-points, bands at 5 k-points): 55 s on 16 vCPUs (Intel Xeon).", "r²SCAN single point, 2 runs (18 atoms): 24 s (20 k-points) and 61 s (80 k-points) on 4 vCPUs (Intel Xeon).", "r²SCAN single point with band energies (18 atoms, 20 k-points, bands at 48 k-points): 22 s on 16 vCPUs (Intel Xeon).", "r²SCAN single point with band energies (18 atoms, 20 k-points, bands at 4 k-points): 25 s on 4 vCPUs (Intel Xeon).", "r²SCAN+SOC single point with band energies (18 atoms, 20 k-points, with a search for the band edges over many further k-points): 2.5 min on 16 vCPUs (Intel Xeon).", "Together these used 69 vCPU-minutes.", "Of these, the runs added for a study of the band edges with spin–orbit coupling (methods run: r²SCAN, r²SCAN+SOC) used 54 vCPU-minutes.", "A calculation may also rest on runs that weren't added for it."]}}